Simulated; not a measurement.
{"formula": "C8H10BaN2O7", "space_group": "C2/c", "property": "relaxed structure and formation energy", "method": {"name": "r²SCAN+rVV10", "program": "dft", "known_error": "On molecular and organic crystals with hydrogen in our tests, none with a Hubbard U, it put 14 formation energies 0.1 eV per atom below their measured enthalpies, and made volumes 5% too small, on average. Its competing phases and elements may have used any of our builds. Put on one zero, their energies agreed within 0.13 meV per atom in nine of ten, but about one magnetic run in fifty ended in another state."}, "notes": ["The hull is built from a list of measured and predicted phases of these elements, in the same method. Most of those were relaxed by a learned potential and then loosely by DFT, which in a few left the potential's cell as it was.", "The formation energy leaves out zero-point energy, which matters with so much hydrogen.", "An organic compound can lie far above the hull and still keep, since its bonds change only over high barriers.", "The groups are judged by their atoms' distances, and leave out bonds to metals.", "A label such as C1 counts that element's sites, in the structure's order.", "The formation energy is relative to bcc Ba, graphite, O₂ molecules, N₂ molecules and H₂ molecules.", "Our list of phases has no other structure of this formula, so none was compared.", "The gap in r²SCAN+rVV10 is typically 20 to 30% too narrow, by our tests."], "values": {"formation_energy_eV_per_atom": -0.816, "energy_above_hull_meV_per_atom": 149, "cohesive_energy_eV_per_atom": 4.99, "band_gap_eV": 4.23, "gap_is_direct": false, "least_direct_gap_eV": 4.49, "density_g_per_cm3": 2.4, "volume_Å3_per_atom": 9.47, "magnetic_order": "none", "covalent_groups_of_non_metals_per_formula_unit": {"C8H8N2O6": 1, "H2O": 1}, "dimensions_of_bonding": 3, "is_polar": false, "nearest_neighbours_Å": {"O–H": 0.98, "C–H": 1.09, "C–O": 1.24, "C–N": 1.34, "Ba–O": 2.76}, "neighbours": {"Ba": "10 O at 2.76 to 3.02 Å", "C1": "2 O at 1.25 and 1.26 Å (125° apart) and 1 C at 1.53 Å", "C2": "1 O at 1.24 Å, 1 N at 1.34 Å (O–C–N 123°) and 1 C at 1.50 Å", "C3 and C4": "2 H at 1.09 to 1.10 Å (107 to 108° apart), 1 N at 1.44 to 1.45 Å and 1 C at 1.50 to 1.53 Å (N–C–C 113 to 117°)", "O1": "2 H at 0.98 Å (100° apart) and 2 Ba at 3.02 Å (Ba–O–Ba 98°)", "O2 and O4": "1 C at 1.24 to 1.26 Å and 1 Ba at 2.76 to 2.86 Å", "O3": "1 C at 1.25 Å and 2 Ba at 2.77 and 2.90 Å", "N": "3 C (1 at 1.34, 1 at 1.44 and 1 at 1.45 Å)", "H1, H3, H4 and H5": "1 C at 1.09 to 1.10 Å", "H2": "1 O at 0.98 Å, facing 1 O at 1.84 Å (O–H···O 157°)"}, "shortest_distances_of_other_pairs_Å": {"Ba–C": 3.23}, "lowest_mixture_of_other_formulas": [{"formula": "(NH4)2CO3·H2O", "space_group": "Pnma", "share_of_atoms": 0.607, "formation_energy_eV_per_atom": -0.855, "structure_is_from": "OQMD"}, {"formula": "C", "share_of_atoms": 0.214}, {"formula": "BaCO3", "space_group": "Pnma", "share_of_atoms": 0.179, "formation_energy_eV_per_atom": -2.494, "structure_is_from": "the Materials Project"}], "energy_above_that_mixture_meV_per_atom": 149}, "structure": {"cell": {"a": 4.565, "b": 13.162, "c": 17.715, "beta": 94.51}, "sites": [["Ba", "4e", 0, 0.075, 0.25], ["C", "8f", 0.0655, 0.4313, 0.1448], ["C", "8f", 0.0865, 0.2077, 0.0594], ["C", "8f", 0.1207, 0.3718, 0.4161], ["C", "8f", 0.2033, 0.3555, 0.9816], ["O", "4e", 0, 0.7257, 0.25], ["O", "8f", 0.0484, 0.1673, 0.3906], ["O", "8f", 0.0433, 0.4873, 0.8334], ["O", "8f", 0.1877, 0.1036, 0.8319], ["N", "8f", 0.0529, 0.3054, 0.0402], ["H", "8f", 0.0429, 0.3856, 0.938], ["H", "8f", 0.07, 0.2265, 0.7897], ["H", "8f", 0.1737, 0.0797, 0.9934], ["H", "8f", 0.2355, 0.4261, 0.4542], ["H", "8f", 0.2158, 0.1721, 0.6115]], "relaxed_in": "r²SCAN+rVV10", "before_relaxation": {"source": "a measured one from the Crystallography Open Database", "space_group": "C2/c", "cell": {"a": 4.642, "b": 13.531, "c": 17.725, "beta": 93.47}, "sites": [["Ba", "4e", 0, 0.0704, 0.25], ["C", "8f", 0.0708, 0.4322, 0.1439], ["C", "8f", 0.0953, 0.2116, 0.0623], ["C", "8f", 0.1111, 0.3722, 0.4146], ["C", "8f", 0.2028, 0.3518, 0.9798], ["O", "4e", 0, 0.7234, 0.25], ["O", "8f", 0.0307, 0.174, 0.3856], ["O", "8f", 0.0377, 0.4885, 0.8345], ["O", "8f", 0.1867, 0.1005, 0.8335], ["N", "8f", 0.0598, 0.3057, 0.0414], ["H", "8f", 0.0552, 0.3769, 0.9438], ["H", "8f", 0.08, 0.241, 0.787], ["H", "8f", 0.1893, 0.0917, 0.9999], ["H", "8f", 0.216, 0.4174, 0.4487], ["H", "8f", 0.2484, 0.1662, 0.6112]]}}, "measured": ["Measured at 301 K: a = 4.642 Å, b = 13.531 Å, c = 17.725 Å and β = 93.47° (Chen et al., CrystEngComm, 2013; COD 7209994). The relaxed volume is 4.5% smaller. In the measured cell, the relaxed fractional coordinates put every atom but H within 0.15 Å of its measured place, and every H within 0.21 Å. A measured place of H is often rough, above all where it was found with X-rays, which hardly see H and put it too near the atom that it is bonded to."], "notes_on_the_results": {"notes": ["DFT reaches this structure both by itself and after a learned potential has taken the relaxation's first steps. No distortion of lower symmetry was looked for, except any that an order of spins or orbitals brings, so the crystal may be unstable against one.", "Through its 10 O, Ba shares faces with 2 Ba. That count leaves out C and N.", "No moments survive from a start with parallel spins.", "The band gap is indirect, from Γ to the zone-boundary point k = (0.5, 0.5, −0.5). The least direct gap lies at Γ. Here k is in the reciprocal axes of the conventional cell."]}, "run_times": {"relaxation_and_ground_state": ["The learned potential PET-MAD, first guess at the structure, which DFT may not use (56 atoms): 40 s on 4 vCPUs (AMD EPYC).", "r²SCAN+rVV10 single point, 3 runs (56 atoms): from 18 s (20 k-points, spin-polarised) to 20 s (90 k-points) on 16 vCPUs (AMD EPYC), summing to 57 s.", "r²SCAN+rVV10 relaxation, 2 runs (56 atoms, 10 steps): 18 s (12 k-points) and 27 s (20 k-points) on 16 vCPUs (AMD EPYC).", "r²SCAN+rVV10 single point with band energies, 2 runs (56 atoms, 20 k-points): 12 s (bands at 48 k-points) and 20 s (bands at 39 k-points) on 16 vCPUs (AMD EPYC).", "Together these used 38 vCPU-minutes."]}}